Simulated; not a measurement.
{"formula": "Sr8PtSi2O14", "space_group": "C2", "property": "point defect", "of": {"defect": "Li on Sr's site", "site": ["Sr", "4c", 0.0924, 0.4808, 0.4596]}, "method": {"name": "r²SCAN supercell at one k-point, searched from several starting structures in PBEsol, corrected for its size, and set against HSE06's band edges", "program": "VASP 6.6.1, with our DFT code for the band edges and the permittivity, and pydefect 0.10.1 for the correction", "known_error": "Twenty-four acceptors' levels were 0.26 eV from measured ones on average, and mostly too deep; formation energies were 0.5 eV off for Schottky and Frenkel pairs, nearly all in halides, and a like calculation of neutral oxygen vacancies was 0.8 eV off."}, "notes": ["The band edges are HSE06's, by our DFT code, 4.0 eV apart. Aligned by the mean electrostatic potential, HSE06's valence-band top lies 0.89 eV below r²SCAN's, and its conduction-band bottom 0.47 eV above r²SCAN's, whose gap is 2.67 eV with the supercell's settings. These values leave out spin–orbit coupling, which narrows the ground state's gap by 0.10 eV. Unless it is said below, a deep level stays put while those edges move, so its depth changes by that edge's shift.", "Only the nearest neighbours are listed, so longer bonds may be left out.", "The remaining notes are on the crystal's structure and ground state.", "In our tests on compounds of Rh, Ir, Pd, Pt or Au with oxygen or a halogen, the gap in r²SCAN was typically 30 to 50% narrower than HSE06's, which may itself be too wide."], "caution": "Some of these results are doubtful; see the notes after them.", "structure": {"cell": {"a": 18.93, "b": 5.729, "c": 7.183, "beta": 110.54}, "sites": [["Sr", "4c", 0.0225, 0, 0.8007], ["Sr", "4c", 0.0924, 0.4808, 0.4596], ["Sr", "4c", 0.167, 0.5014, 0.9956], ["Sr", "4c", 0.1852, 0.9958, 0.292], ["Pt", "2a", 0, 0.5003, 0], ["Si", "4c", 0.1712, 0.9787, 0.7063], ["O", "4c", 0.0383, 0.5033, 0.7598], ["O", "4c", 0.0802, 0.261, 0.1414], ["O", "4c", 0.0799, 0.7381, 0.1406], ["O", "4c", 0.0874, 0.0205, 0.541], ["O", "4c", 0.1737, 0.0283, 0.9315], ["O", "4c", 0.1974, 0.7086, 0.6965], ["O", "4c", 0.2302, 0.1551, 0.6565]], "relaxed_in": "r²SCAN", "starting_structure": "a calculated one from the Materials Project"}, "values": {"stable_charges": null, "transition_levels": null, "formation_energy_with_fermi_level_at_valence_band_top_eV": null, "formation_energy_with_fermi_level_in_mid_gap_eV": null}, "ground_state": {"method": "r²SCAN", "program": "our DFT code", "energy_above_hull_meV_per_atom": 3, "magnetic_order": "none"}, "notes_on_the_results": {"notes": ["Charges from +1 to −1 were calculated, in a supercell of 100 atoms whose images lie 10.1 Å apart. There, at one mean-value k-point, away from Γ, VASP relaxed eleven defect structures with PBEsol, and then, with r²SCAN, the best at each charge that the defect held. A relaxation stops, often at its first step in the second functional, once it is predicted to gain under 4 meV more in the first or 8 meV in the second, and that gain is counted. One that runs out of steps may have up to 50 meV left. The size correction (after Kumagai and Oba) uses a static permittivity of 12.1 to 19.3 by axis. Of three sites it is on the one that is lowest at a charge of −1, by 0.39 and 0.56 eV in PBEsol. Its other charges were started only there, and on another site its levels may differ. Of the four sites that Sr has, only three were calculated.", "The defect's levels aren't settled, since at a charge of 0 a run didn't finish or didn't settle.", "The study goes on without counting those runs of the defect, so none of the numbers below is settled. As the Fermi level rises through the gap, the defect's charge goes from 0 to −1. (0/−1) lies 1.04 eV above the valence-band top and 2.99 eV below the conduction-band bottom: its hole traps itself on a single Pt (one with 6 O neighbours). That comes from the closed shell's own orbital, counted from the band edge, which avoids the self-interaction that spreads such a carrier. This level moves with that edge, so HSE06's shift is no part of its depth.", "At a charge of −1, it has 4 O at 2.05 to 2.20 Å, where Sr had 6 O at 2.43 to 2.71 Å (of which 2 O are now 3.38 to 3.48 Å away), and lies 0.7 Å off the site. At a charge of 0 the defect has the trapped hole. 57% of its orbital is on one Pt, with 37% in all on four O nearby. The Pt's 6 bonds to O, of 2.02 to 2.13 Å, shorten by between 0.01 and 0.06 Å.", "Formation energy, not settled: −0.13 eV with the Fermi level in mid-gap (0.84 eV at the valence-band top and −2.15 eV at the conduction-band bottom), under the conditions of growth that favour the defect most, with chemical potentials, counted from the elements at 0 K, of −2.59 eV for Li and −5.07 eV for Sr, in equilibrium with O₂ gas at 1000 K and 1 bar, solid Sr₄PtO₆ from the Materials Project, solid Sr₂SiO₄ from the Materials Project, solid Li₂PtO₃ from the Materials Project and solid Li₂SrSiO₄ from the Materials Project. Where the energy is below zero, the defect would form until it had moved the Fermi level. These energies put the crystal 3 meV per atom above its competing phases of other formulas, which is within the functional's error, so it is taken as level with them, which narrows the chemical potentials' range or fixes them.", "At a charge of 0 the defect can capture an electron from the conduction-band bottom, which frees 2.99 eV. Its luminescence isn't settled, since its levels aren't, so these numbers are only for information. The atoms then move, by 2.7 amu^½ Å in mass-weighted distance, and give 0.81 eV to phonons, so the emission peaks at 2.17 eV. Of that relaxation, 0.33 eV is the correction for the cell's size, mostly for the ions' polarisation beyond it. The motion and its forces are only those within the cell. By the forces that set off that motion, the phonons' mean energy is 65 meV, and so the Huang–Rhys factor is 13. That makes the band 0.54 eV wide at half its height in the cold, and 0.59 eV at 300 K. The two states' parabolas cross 1.5 eV up, which is the classical barrier to capture without light. Any error in HSE06's gap passes into these energies.", "At a charge of 0 at least one starting structure didn't settle, or rearranged the whole cell, and is left out."]}, "run_times": {"this_property": ["Our DFT code, r²SCAN single point (25 atoms, 24 k-points): 17 s on 4 vCPUs (AMD EPYC).", "Our DFT code, HSE06 single point with band energies (25 atoms, 36 k-points, bands at 3 k-points): 3.5 min on 16 vCPUs (AMD EPYC).", "Our DFT code, r²SCAN single point with band energies (25 atoms, 48 k-points, bands at 4 k-points): 38 s on 4 vCPUs (AMD EPYC).", "Our DFT code, r²SCAN DFPT Γ-point phonons, permittivity and Born charges with their ground state (25 atoms, 48 k-points, further k-points of its own for the field's response): 2.1 min on 16 vCPUs (AMD EPYC).", "pydefect, finite-size charge corrections, 20 runs: 2 to 5 s each on 4 vCPUs, summing to 54 s.", "Its runs, timed or not, include those on the perfect crystal, and any on an element, but not those behind its hull of competing phases."]}}